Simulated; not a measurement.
{"formula": "KZn(BH4)3", "space_group": "R3", "property": "infrared spectrum", "method": {"name": "r²SCAN, from the harmonic vibrations at Γ and the Born charges", "program": "dft", "known_error": "In our tests of r²SCAN on 200 measured infrared and Raman lines of 41 crystals, half of the frequencies were within 1.6% and nine in ten within 7%, soft ones worst, but no intensity was compared with a measurement."}, "notes": ["By symmetry, the optical modes are 16A + 16E, seen in both Raman and infrared spectra.", "Only a few kinds of bond are examined in naming a mode's motion, so it may also stretch others.", "The lines are at their harmonic, transverse frequencies. Stability away from Γ wasn't calculated. Intensities are areas, averaged over directions and for a mole of the formula as it's written. A relative one has the largest as 100. Brackets give the direction of the field that is absorbed. Only the main shares of the kinetic energy are given.", "Harmonic stretches of bonds to H lie several per cent above the real ones.", "The remaining notes are on the crystal's structure and ground state.", "The gap in r²SCAN is typically 20 to 30% too narrow, by our tests."], "caution": "Some of these results are doubtful; see the notes after them.", "structure": {"cell": {"a": 7.549, "c": 11.835}, "sites": [["K", "3a", 0, 0, -0.0112], ["Zn", "3a", 0, 0, 0.4935], ["B", "9b", 0.0306, 0.3882, 0.1545], ["H", "9b", 0.047, 0.2242, 0.576], ["H", "9b", 0.1171, 0.4401, 0.8441], ["H", "9b", 0.1519, 0.4469, 0.0731], ["H", "9b", 0.1882, 0.4432, 0.4609]], "relaxed_in": "r²SCAN", "starting_structure": "a measured one from the Crystallography Open Database"}, "values": {"infrared_active_lines": 32, "strongest_line_cm-1": 2172, "its_intensity_km_per_mol": 640, "total_intensity_km_per_mol": 3773, "highest_polar_longitudinal_frequency_cm-1": 2563, "lines": [{"frequency_cm-1": 65, "symmetry": "A (∥ c)", "relative_intensity": 0, "raman_active": true, "kinetic_energy": "B 65%, H 34%", "motion": "shifts BH₄ groups"}, {"frequency_cm-1": 71, "symmetry": "E (⊥ c)", "relative_intensity": 19, "raman_active": true, "kinetic_energy": "K 66%, B 17%"}, {"frequency_cm-1": 81, "symmetry": "A (∥ c)", "relative_intensity": 0, "raman_active": true, "kinetic_energy": "K 54%, Zn 41%"}, {"frequency_cm-1": 120, "symmetry": "E (⊥ c)", "relative_intensity": 6, "raman_active": true, "kinetic_energy": "B 39%, H 35%, Zn 21%"}, {"frequency_cm-1": 167, "symmetry": "A (∥ c)", "relative_intensity": 17, "raman_active": true, "kinetic_energy": "B 54%, K 17%, H 16%", "motion": "shifts BH₄ groups"}, {"frequency_cm-1": 169, "symmetry": "E (⊥ c)", "relative_intensity": 3, "raman_active": true, "kinetic_energy": "B 69%, H 29%", "motion": "shifts BH₄ groups"}, {"frequency_cm-1": 214, "symmetry": "A (∥ c)", "relative_intensity": 0, "raman_active": true, "kinetic_energy": "H 94%", "motion": "turns BH₄ groups"}, {"frequency_cm-1": 261, "symmetry": "A (∥ c)", "relative_intensity": 1, "raman_active": true, "kinetic_energy": "H 95%", "motion": "turns BH₄ groups"}, {"frequency_cm-1": 282, "symmetry": "E (⊥ c)", "relative_intensity": 0, "raman_active": true, "kinetic_energy": "H 94%", "motion": "turns BH₄ groups"}, {"frequency_cm-1": 314, "symmetry": "E (⊥ c)", "relative_intensity": 22, "raman_active": true, "kinetic_energy": "H 72%", "motion": "turns BH₄ groups"}, {"frequency_cm-1": 416, "symmetry": "E (⊥ c)", "relative_intensity": 39, "raman_active": true, "kinetic_energy": "B 55%, H 32%", "motion": "shifts BH₄ groups"}, {"frequency_cm-1": 433, "symmetry": "A (∥ c)", "relative_intensity": 0, "raman_active": true, "kinetic_energy": "B 77%, H 23%", "motion": "shifts BH₄ groups"}, {"frequency_cm-1": 575, "symmetry": "E (⊥ c)", "relative_intensity": 0, "raman_active": true, "kinetic_energy": "H 92%", "motion": "turns BH₄ groups"}, {"frequency_cm-1": 666, "symmetry": "A (∥ c)", "relative_intensity": 0, "raman_active": true, "kinetic_energy": "H 95%", "motion": "turns BH₄ groups"}, {"frequency_cm-1": 969, "symmetry": "A (∥ c)", "relative_intensity": 0, "raman_active": true, "kinetic_energy": "H 83%, B 17%", "motion": "bends BH₄ groups"}, {"frequency_cm-1": 969, "symmetry": "E (⊥ c)", "relative_intensity": 1, "raman_active": true, "kinetic_energy": "H 83%, B 17%", "motion": "bends BH₄ groups"}, {"frequency_cm-1": 1125, "symmetry": "E (⊥ c)", "relative_intensity": 38, "raman_active": true, "kinetic_energy": "H 86%", "motion": "bends BH₄ groups"}, {"frequency_cm-1": 1134, "symmetry": "A (∥ c)", "relative_intensity": 0, "raman_active": true, "kinetic_energy": "H 88%", "motion": "bends BH₄ groups"}, {"frequency_cm-1": 1194, "symmetry": "E (⊥ c)", "relative_intensity": 1, "raman_active": true, "kinetic_energy": "H 98%", "motion": "bends BH₄ groups"}, {"frequency_cm-1": 1195, "symmetry": "A (∥ c)", "relative_intensity": 2, "raman_active": true, "kinetic_energy": "H 99%", "motion": "bends BH₄ groups"}, {"frequency_cm-1": 1235, "symmetry": "E (⊥ c)", "relative_intensity": 2, "raman_active": true, "kinetic_energy": "H 93%", "motion": "bends BH₄ groups"}, {"frequency_cm-1": 1252, "symmetry": "A (∥ c)", "relative_intensity": 7, "raman_active": true, "kinetic_energy": "H 92%", "motion": "bends BH₄ groups"}, {"frequency_cm-1": 1418, "symmetry": "E (⊥ c)", "relative_intensity": 37, "raman_active": true, "kinetic_energy": "H 97%", "motion": "bends BH₄ groups"}, {"frequency_cm-1": 1443, "symmetry": "A (∥ c)", "relative_intensity": 0, "raman_active": true, "kinetic_energy": "H 98%", "motion": "bends BH₄ groups"}, {"frequency_cm-1": 2172, "symmetry": "E (⊥ c)", "relative_intensity": 100, "raman_active": true, "kinetic_energy": "H 95%", "motion": "stretches B–H"}, {"frequency_cm-1": 2208, "symmetry": "A (∥ c)", "relative_intensity": 7, "raman_active": true, "kinetic_energy": "H 97%", "motion": "stretches B–H"}, {"frequency_cm-1": 2217, "symmetry": "E (⊥ c)", "relative_intensity": 41, "raman_active": true, "kinetic_energy": "H 92%", "motion": "stretches B–H antisymmetrically"}, {"frequency_cm-1": 2267, "symmetry": "A (∥ c)", "relative_intensity": 42, "raman_active": true, "kinetic_energy": "H 91%", "motion": "stretches B–H antisymmetrically"}, {"frequency_cm-1": 2485, "symmetry": "E (⊥ c)", "relative_intensity": 99, "raman_active": true, "kinetic_energy": "H 95%", "motion": "stretches B–H"}, {"frequency_cm-1": 2493, "symmetry": "A (∥ c)", "relative_intensity": 0, "raman_active": true, "kinetic_energy": "H 95%", "motion": "stretches B–H"}, {"frequency_cm-1": 2551, "symmetry": "E (⊥ c)", "relative_intensity": 97, "raman_active": true, "kinetic_energy": "H 89%", "motion": "stretches B–H antisymmetrically"}, {"frequency_cm-1": 2562, "symmetry": "A (∥ c)", "relative_intensity": 5, "raman_active": true, "kinetic_energy": "H 89%", "motion": "stretches B–H antisymmetrically"}]}, "ground_state": {"method": "r²SCAN", "program": "dft", "energy_above_hull_meV_per_atom": 16, "magnetic_order": "none"}, "notes_on_the_results": {"notes": ["The second strongest line, at 2485 cm⁻¹, is 99% as strong as the strongest, so a small error could make them change places.", "The Born charges, as means over directions and each element's atoms, are 1.19 for K, 1.49 for Zn, 0.12 for B and −0.25 for H. A line's dipole needn't follow from the mean Born charges, since their principal values run from 0.82 to 1.82 for Zn.", "The stiffness against its softest strain is too small, or too uncertain, to tell whether the structure is mechanically stable.", "The remaining notes are on the crystal's structure and ground state.", "Its volume ends 6% larger and its cell's c ends 8% longer than in the measured structure from which it began, which is beyond the usual error."]}, "run_times": {"this_property": ["r²SCAN DFPT Γ-point phonons, permittivity and Born charges with their ground state (17 atoms, 50 k-points, further k-points of its own for the field's response): 14 s on 16 vCPUs (AMD EPYC)."]}}